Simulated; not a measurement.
{"formula": "C5H17N2NaO11P2", "space_group": "P-1", "property": "Bader charges", "method": {"name": "r²SCAN+rVV10, with Bader's analysis of the density", "program": "our DFT code", "known_error": "In our tests on over 100 crystals, our DFT code's and VASP's mean charges of an element differed by 0.01 e in the median, and by about 0.3 e at most, in perchlorates, where our DFT code's match a calculation with all the electrons."}, "notes": ["Sites are numbered by element in the order of the structure's list, and are given only where an element's atoms differ by 0.05 e or more.", "A Bader charge is not an oxidation state: in a salt it's usually smaller, and in an alloy it also counts how the atoms share the space.", "Our own script averages the atoms' charges, and gives any maximum of the density on a bond between two like atoms of a non-metal or metalloid to those atoms.", "The remaining notes are on the crystal's structure and ground state.", "The gap in r²SCAN+rVV10 is typically 20 to 30% too narrow, by our tests."], "values": {"mean_charges_e": {"Na": 0.9, "C": 0.27, "P": 3.62, "O": -1.4, "N": -1.36, "H": 0.5}, "charges_of_unlike_sites_e": {"C1": 0.44, "C2": 0.42, "C3": 0.04, "C4": 1.11, "C5": -0.64, "O1": -1.27, "O2": -1.53, "O3": -1.54, "O4": -1.25, "O5": -1.47, "O6": -1.53, "O7": -1.26, "O8": -1.49, "O9": -1.27, "O10": -1.19, "O11": -1.55, "H1": 0.63, "H2": 0.63, "H3": 0.56, "H4": 0.07, "H5": 0.56, "H6": 0.66, "H7": 0.15, "H8": 0.67, "H9": 0.6, "H10": 0.64, "H11": 0.62, "H12": 0.06, "H13": 0.64, "H14": 0.62, "H15": 0.19, "H16": 0.63, "H17": 0.64}, "mean_basin_volumes_Å3": {"Na": 8.6, "C": 8.6, "P": 3.5, "O": 17.6, "N": 13.3, "H": 2.8}}, "structure": {"cell": {"a": 6.609, "b": 6.527, "c": 15.387, "alpha": 83.9, "beta": 83.36, "gamma": 85.95}, "sites": [["Na", "2i", 0.1524, 0.2886, 0.0542], ["C", "2i", 0.0599, 0.2057, 0.3987], ["C", "2i", 0.0844, 0.2378, 0.483], ["C", "2i", 0.2172, 0.1688, 0.3239], ["C", "2i", 0.2448, 0.7317, 0.5297], ["C", "2i", 0.3287, 0.3654, 0.2857], ["P", "2i", 0.1411, 0.5577, 0.2411], ["P", "2i", 0.4616, 0.7098, 0.7966], ["O", "2i", -0.0077, 0.0047, 0.1348], ["O", "2i", 0.019, 0.6539, 0.3166], ["O", "2i", 0.0241, 0.4493, 0.1823], ["O", "2i", 0.2076, 0.6409, 0.0039], ["O", "2i", 0.2704, 0.7291, 0.1821], ["O", "2i", 0.3221, 0.8684, 0.7489], ["O", "2i", 0.3288, 0.1428, 0.9303], ["O", "2i", 0.3477, 0.5041, 0.8203], ["O", "2i", 0.3763, 0.2366, 0.6489], ["O", "2i", 0.414, 0.4367, 0.3567], ["O", "2i", 0.46, 0.2236, 0.1232], ["N", "2i", 0.1059, 0.7234, 0.4746], ["N", "2i", 0.1472, 0.7757, 0.607], ["H", "2i", 0.1035, 0.0648, 0.8954], ["H", "2i", 0.1013, 0.9413, 0.8172], ["H", "2i", 0.1257, 0.6873, 0.41], ["H", "2i", 0.1512, 0.1035, 0.2721], ["H", "2i", 0.2187, 0.7978, 0.662], ["H", "2i", 0.1716, 0.85, 0.1666], ["H", "2i", 0.2191, 0.2368, 0.5163], ["H", "2i", 0.191, 0.5219, 0.8166], ["H", "2i", 0.2405, 0.6736, 0.0605], ["H", "2i", 0.2337, 0.2892, 0.6626], ["H", "2i", 0.3269, 0.6786, 0.9633], ["H", "2i", 0.3334, 0.0561, 0.3479], ["H", "2i", 0.3753, 0.2564, 0.8878], ["H", "2i", 0.3825, 0.1102, 0.6892], ["H", "2i", 0.4073, 0.7076, 0.515], ["H", "2i", 0.4177, 0.0222, 0.9153], ["H", "2i", 0.4881, 0.5649, 0.3391]], "relaxed_in": "r²SCAN+rVV10", "starting_structure": "a measured one from the Crystallography Open Database"}, "ground_state": {"method": "r²SCAN+rVV10", "program": "our DFT code", "energy_above_hull_meV_per_atom": 133, "magnetic_order": "none"}, "run_times": {"this_property": ["Our DFT code, r²SCAN+rVV10 single point with Bader charges (76 atoms, 60 k-points): 56 s on 16 vCPUs (Intel Xeon)."]}}